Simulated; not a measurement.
{"formula": "Sr3Th3UN8", "space_group": "R-3m", "property": "refractive index and optical absorption", "method": {"name": "r²SCAN with spin–orbit coupling, by independent particles, with the shift that would give HSE06's gap without the coupling, and without excitons, local fields or phonons", "program": "dft", "known_error": "In our tests it missed 15 measured gaps of compounds of Tl, Pb or Bi by 0.4 eV on average, mostly too low, and eight refractive indices were 4% too high."}, "notes": ["Each transition is smeared by 0.1 eV, which limits how well an onset is placed.", "The remaining notes are on the crystal's structure and ground state.", "In our tests against measurement, r²SCAN bound U₂N₃ too strongly, by 0.12 to 0.15 eV per atom, though it had UN's formation energy right.", "The gap in r²SCAN is typically 20 to 30% too narrow, by our tests.", "With spin–orbit coupling a gap in r²SCAN is usually too narrow, so it needn't be nearer the real one than the gap without."], "caution": "Some of these results are doubtful; see the notes after them.", "structure": {"cell": {"a": 7.321, "c": 18.124}, "sites": [["Sr", "9d", 0.5, 0, 0.5], ["Th", "9e", 0.5, 0, 0], ["U", "3a", 0, 0, 0], ["N", "6c", 0, 0, 0.2623], ["N", "18h", 0.1502, 0.8498, 0.0619]], "relaxed_in": "r²SCAN", "starting_structure": "a calculated one from the Alexandria database"}, "values": {"refractive_index_at_long_wavelengths": 2.47, "electronic_permittivity": 6.12, "refractive_index_at_589_nm": 2.7, "refractive_index_at_589_nm_by_polarisation": {"across c": 2.81, "along c": 2.45}, "birefringence_at_long_wavelengths": 0.246, "birefringence_at_589_nm": 0.362, "abbe_number": null, "onset_of_direct_absorption_at_1_per_μm_eV": 2.3, "onset_above_band_gap_eV": 0.36, "onset_of_direct_absorption_at_10_per_μm_eV": 2.93, "direct_absorption_at_589_nm_per_μm": 0.24, "efficiency_of_an_ideal_solar_cell_0.5_μm_thick_by_direct_absorption_percent": 15.0}, "ground_state": {"method": "r²SCAN", "program": "dft", "energy_above_hull_meV_per_atom": 34, "magnetic_order": "none"}, "notes_on_the_results": {"notes": ["Every transition is moved up by 0.69 eV, which without the coupling would make the least direct gap 2.34 eV, as in HSE06. The coupling narrows r²SCAN's least direct gap by 0.37 eV, to 1.28 eV, which the shift makes 1.97 eV. It narrows r²SCAN's band gap by 0.39 eV, and the same change turns the 2.34 eV in HSE06 into 1.94 eV.", "Direct absorption that is under 1 per μm, but can still matter in a thick piece, begins at the least direct gap of 1.97 eV. The absorption at 589 nm is rough: near that height above the edge, a sum on this k-mesh without the coupling is up to 40% off the converged absorption. The absorption that is given below without the coupling is the converged one.", "Some polarisation reaches 1 per μm at 2.26 eV, and at 2.67 eV all of them do, a spread of 0.40 eV. By axis, it is first reached at 2.26 eV across c and 2.67 eV along c.", "Up to 9 eV, the mean ε₂, smoothed by 0.1 eV, has a peak of 6.0 at 5.5 eV.", "Light of 589 nm lies above the direct gap, so the index there is the real part of a complex one, which we haven't tested and which can change fast with the wavelength. The mean index rises by 0.2075 from 656 to 486 nm, for an Abbe number of 8.2, which doesn't count, since the crystal absorbs at or near those wavelengths.", "Sunlight (AM1.5G) offers 15.9 mA/cm² above the band gap of 1.94 eV, of which a film 500 nm thick on a mirror, with no reflection at its front, absorbs 10.0. With only the radiative loss of a perfect absorber with that gap, a film's efficiency would be 15.0%.", "Without the coupling, by the same functional and shift, absorption would reach 1 per μm at 2.62 eV, which is 0.28 eV above its band gap of 2.34 eV; the spread between polarisations would be 0.26 eV; the index at 589 nm would be 2.67; a film's efficiency would be 11.0%.", "With an empty 5f shell, the real absorption can begin far under HSE06's gap. UO₃'s begins about 1 eV under it (Wei et al., Chem. Sci. 16, 6744, 2025), and uranyl salts absorb from 2.5 eV (Skrodzki et al., Sci. Rep. 8, 11629, 2018), though our HSE06 gives UO₂F₂ a gap of 5.0 eV. r²SCAN misplaces the f levels of uranium, so the transitions from or to them are unreliable."]}, "run_times": {"this_property": ["r²SCAN single point (15 atoms, 50 k-points): 12 s on 4 vCPUs (Intel Xeon).", "HSE06 single point (15 atoms, 4×4×4 k-mesh): 85 s on 16 vCPUs (Intel Xeon).", "r²SCAN+SOC single point with band energies (15 atoms, 50 k-points, with a search for the band edges over many further k-points): 27 s on 16 vCPUs (Intel Xeon).", "r²SCAN+SOC single point with independent-particle optics (15 atoms, 4×4×4 k-mesh, 16×16×16 k-mesh for the optics, 238 empty bands): 85 min on 32 vCPUs (Intel Xeon).", "r²SCAN single point with independent-particle optics (15 atoms, 4×4×4 k-mesh, 16×16×16 k-mesh for the optics, 179 bands): 2.1 min on 16 vCPUs (Intel Xeon).", "r²SCAN single point with independent-particle optics (15 atoms, 4×4×4 k-mesh, 179 bands, k·p interpolation between the k-points): 2.1 min on 4 vCPUs (Intel Xeon).", "Together these used 46 vCPU-hours."]}}